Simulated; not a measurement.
{"formula": "Co2NiIrAl4", "space_group": "R-3m", "property": "plasma frequency and Fermi velocity", "method": {"name": "r²SCAN", "program": "The DFT code and BoltzTraP2 26.3.1", "known_error": "In our tests on 28 metals, its plasma frequencies missed the measured ones by 13% in the median and were mostly too high, most of all in the magnets Fe and FeSn, at 1.7 and 2.6 times the measured."}, "notes": ["BoltzTraP2 interpolated the bands from 732 irreducible k-points. The sums over the Fermi surface are at 300 K, without spin–orbit coupling, averaged over magnetic domains. The plasma frequency is Drude's, unscreened. All electrons are taken to have one mean free path λ, which isn't calculated. Correlations that make electrons heavier are left out.", "These are the figures of the magnetic order that is given, and can change much with that order.", "The remaining notes are on the crystal's structure and ground state.", "r²SCAN puts the magnetic metals Cr, Fe and Co too low in energy beside many of their compounds, so one that has been made can seem unstable, most of all where that element is among its competing phases.", "r²SCAN can give a metal moments that are too large, or that the real one lacks, and can choose the wrong order."], "caution": "The crystal's structure or ground state is in some doubt; see the notes after the results.", "structure": {"cell": {"a": 4.107, "c": 20.118}, "sites": [["Co", "6c", 0, 0, 0.2512], ["Ni", "3a", 0, 0, 0], ["Ir", "3b", 0, 0, 0.5], ["Al", "6c", 0, 0, 0.1233], ["Al", "6c", 0, 0, 0.3735]], "relaxed_in": "r²SCAN", "starting_structure": "a calculated one from the Alexandria database"}, "values": {"plasma_frequency_eV": 4.13, "rms_fermi_velocity_1e5_m_per_s": 6.24, "resistivity_times_mean_free_path_1e-16_ohm_m2": 18.8, "lowest_plasma_frequency_eV": 3.7, "highest_plasma_frequency_eV": 4.33, "resistivity_times_mean_free_path_along_best_axis_1e-16_ohm_m2": 17.1, "resistivity_times_mean_free_path_along_worst_axis_1e-16_ohm_m2": 23.7}, "ground_state": {"method": "r²SCAN", "program": "dft", "energy_above_hull_meV_per_atom": 6, "magnetic_order": "antiferromagnetic"}, "notes_on_the_results": {"notes": ["The plasma frequency is 4.33 eV in the ab plane and 3.70 along c, with a root mean square of 4.13. On their own k-mesh, these sums have 0.21 states per eV and atom at the Fermi level.", "The resistivity times λ is 17.1 × 10⁻¹⁶ Ω m² in the ab plane and 23.7 along c, with a harmonic mean of 18.8.", "The remaining notes are on the crystal's structure and ground state.", "In its magnetic order, a distortion strains the crystal by up to 0.4%, which is averaged out in the structure that is given."]}, "run_times": {"this_property": ["r²SCAN single point with band energies, 6 runs (16 atoms, 432 k-points, spin-polarised): from 26 s (bands at 113 k-points) to 45 s (bands at 320 k-points) on 16 vCPUs (AMD EPYC), summing to 3.6 min.", "BoltzTraP2, band interpolation and Boltzmann transport, 3 runs (16 atoms): from 8 s (12 bands, 113 irreducible k-points) to 10 s (14 bands, 732 irreducible k-points) on 4 vCPUs (AMD EPYC), summing to 27 s.", "Together these used 59 vCPU-minutes."]}}